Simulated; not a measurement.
{"formula": "Cs2KPb2Cl7", "space_group": "I4/mmm", "property": "Bader charges", "method": {"name": "r²SCAN+rVV10, with Bader's analysis of the density", "program": "our DFT code", "known_error": "In our tests on over 100 crystals, our DFT code's and VASP's mean charges of an element differed by 0.01 e in the median, and by about 0.3 e at most, in perchlorates, where our DFT code's match a calculation with all the electrons."}, "notes": ["Sites are numbered by element in the order of the structure's list, and are given only where an element's atoms differ by 0.05 e or more.", "A Bader charge is not an oxidation state: in a salt it's usually smaller, and in an alloy it also counts how the atoms share the space.", "Our own script averages the atoms' charges, and gives any maximum of the density on a bond between two like atoms of a non-metal or metalloid to those atoms.", "The values leave out spin–orbit coupling.", "The remaining notes are on the crystal's structure and ground state.", "Without spin–orbit coupling, the gap in r²SCAN+rVV10 of a halide of Tl or Pb is typically about 10% too narrow.", "With spin–orbit coupling a gap in r²SCAN+rVV10 is usually too narrow, so it needn't be nearer the real one than the gap without."], "values": {"mean_charges_e": {"Cs": 0.89, "K": 0.93, "Pb": 1.3, "Cl": -0.76}, "charges_of_unlike_sites_e": {"Cl1": -0.74, "Cl2": -0.79, "Cl3": -0.74}, "mean_basin_volumes_Å3": {"Cs": 41.5, "K": 27.4, "Pb": 22.6, "Cl": 37.4}}, "structure": {"cell": {"a": 5.583, "c": 28.037}, "sites": [["Cs", "4e", 0, 0, 0.1787], ["K", "2a", 0, 0, 0], ["Pb", "4e", 0, 0, 0.3997], ["Cl", "2b", 0, 0, 0.5], ["Cl", "4e", 0, 0, 0.2985], ["Cl", "8g", 0, 0.5, 0.091]], "relaxed_in": "r²SCAN+rVV10", "starting_structure": "a calculated one from the Alexandria database"}, "ground_state": {"method": "r²SCAN+rVV10", "program": "our DFT code", "energy_above_hull_meV_per_atom": 73, "magnetic_order": "none"}, "notes_on_the_results": {"notes": ["The basins leave out 4% of the cell, where the density is under 0.001 electrons per bohr³."]}, "run_times": {"this_property": ["Our DFT code, r²SCAN+rVV10 single point with Bader charges (12 atoms, 100 k-points): 38 s on 4 vCPUs (Intel Xeon)."]}}